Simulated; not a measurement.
{"formula": "BaIrZn3", "space_group": "Pm-3m", "property": "orbital make-up of the electronic states", "method": {"name": "r²SCAN, with Löwdin's projections of the states", "program": "our DFT code", "known_error": "In our tests on 61 crystals, our DFT code and VASP agreed within 0.05 eV on a centre and 1 point on a share nine times in ten, but another choice of orbitals often changes a share by 10 to 60% of itself, and typically moves a centre by 0.1 eV, or by 0.3 for an early metal's d and 0.7 for a metal's p."}, "notes": ["Our DFT code projects the states on free atoms' orbitals, made orthogonal by Löwdin's method, and our own script averages over energy, so counts and shares are approximate.", "A shell's centre is the mean energy of the middle 80% of its filled states, over all its element's atoms, and its marks are the means around their 10% and 90% points. Its count includes its share of the bonds, so a formally empty shell has one too.", "In our tests against measurement (in arXiv:1505.05245 and arXiv:2007.11150), r²SCAN put the d states of Zn and Cd 1.6 to 3.2 eV too high.", "Energies are from the Fermi level, and states are counted down to −12 eV, or −17 for Ba 5p and Zn 3d. A shell may have gaps between its marks, so its centre is a mean and needn't be a level. Weight in a distant band can pull a mark far out, and the centre too.", "Densities of states are of both spins, and are converged to about 5%, except beside narrow peaks and in dips. Those at the Fermi level are averaged over about 0.1 eV, so beside a steep edge they take in its tail.", "The empty d shell of Ba is projected on for the shares, and not for the counts.", "The d shell of Ba is wide enough to take in part of the neighbours' states, so its weight at the Fermi level can be too high.", "These states are calculated without spin–orbit coupling, which would split Ba 5p and Ir 5d."], "caution": "Some of these results are doubtful; see the notes after them.", "structure": {"cell": {"a": 4.87}, "sites": [["Ba", "1a", 0, 0, 0], ["Ir", "1b", 0.5, 0.5, 0.5], ["Zn", "3c", 0, 0.5, 0.5]], "relaxed_in": "r²SCAN", "starting_structure": "a calculated one from the Open Quantum Materials Database"}, "values": {"filled_shells": {"Ba 5p": {"electrons_per_atom": 6.0, "centre_eV": -14.09, "lower_mark_eV": -14.2, "upper_mark_eV": -14.0}, "Ir 5d": {"electrons_per_atom": 8.7, "centre_eV": -2.41, "lower_mark_eV": -4.7, "upper_mark_eV": -1.5}, "Zn 3d": {"electrons_per_atom": 10.0, "centre_eV": -6.93, "lower_mark_eV": -7.2, "upper_mark_eV": -6.7}}, "states_at_the_fermi_level_per_eV_per_atom": 0.5, "mean_states_per_eV_per_atom_in_ranges_from_the_fermi_level": {"−1.5 to 0 eV": 0.35, "−0.3 to 0 eV": 0.45, "0 to 0.3 eV": 0.33, "0 to 1.5 eV": 0.38}, "shares_at_the_fermi_level_percent": {"Ba 5d": 33, "Ir 5d": 11, "Zn 3d": 1, "the rest": 54}, "states_at_the_fermi_level_per_eV_per_atom_of_its_element": {"Ba 5d": 0.83, "Ir 5d": 0.28, "Zn 3d": 0.012}}, "ground_state": {"method": "r²SCAN", "program": "our DFT code", "energy_above_hull_meV_per_atom": 0, "magnetic_order": "none"}, "notes_on_the_results": {"notes": ["Within 1.5 eV of the Fermi level the density of states, per eV and atom and averaged over about 0.1 eV, is highest (0.73) at the lower end of that range. Within 1.5 eV of the Fermi level it is lowest (0.17) at the upper end of that range.", "The rest of the states lies in shells that aren't named, such as most elements' outer s, or in no orbital, as between the atoms. At the Fermi level it is so large that the named shells are a poor description. Most metals' empty p shells aren't projected on, so their neighbours' counts and shares take in part of that weight."]}, "run_times": {"this_property": ["Our DFT code, r²SCAN single point with density of states, 2 runs (5 atoms, 7×7×7 k-mesh, 14×14×14 k-mesh for the density of states): 8 to 20 s each on 4 vCPUs.", "Of these, the runs added for the analysis of the shells (methods run: r²SCAN) used 32 vCPU-seconds.", "Of these, the runs added for the analysis of the Fermi level (methods run: r²SCAN) used 80 vCPU-seconds.", "A calculation may also rest on runs that weren't added for it."]}}